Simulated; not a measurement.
{"formula": "In2UI8", "space_group": "C2/m", "property": "orbital make-up of the electronic states", "method": {"name": "r²SCAN+rVV10, with Löwdin's projections of the states", "program": "our DFT code", "known_error": "In our tests on 61 crystals, our DFT code and VASP agreed within 0.05 eV on a centre and 1 point on a share nine times in ten, but another choice of orbitals often changes a share by 10 to 60% of itself, and typically moves a centre by 0.1 eV, or by 0.3 for an early metal's d and 0.7 for a metal's p."}, "notes": ["Our DFT code projects the states on free atoms' orbitals, made orthogonal by Löwdin's method, and our own script averages over energy, so counts and shares are approximate.", "A shell's centre is the mean energy of the middle 80% of its filled states, over all its element's atoms, and its marks are the means around their 10% and 90% points. Its count includes its share of the bonds, so a formally empty shell has one too.", "Energies are from the valence-band top, and states are counted down to −12 eV, or −17 for In 5s, In 5p, U 6d and I 5p. A shell may have gaps between its marks, so its centre is a mean and needn't be a level. Weight in a distant band can pull a mark far out, and the centre too.", "In reality the 5f states of U are much changed by spin–orbit coupling and by correlation, which are left out, so their figures are only a rough guide.", "The shares of the highest filled and the lowest empty state are means over any states that are degenerate with them. Those within 0.3 eV can differ, since a flatter band nearby can outweigh that state.", "The rest of the states lies in shells that aren't named, such as most elements' outer s, or in no orbital, as between the atoms. Most metals' empty p shells aren't projected on, so their neighbours' counts and shares take in part of that weight.", "The d shell of U is wide enough to take in part of the neighbours' states, so its weight in the filled states can be too high.", "These states are calculated without spin–orbit coupling, which would split I 5p and In 5p.", "The remaining notes are on the crystal's structure and ground state.", "A partly filled 5f shell has several states in r²SCAN, and a calculation can end in one that is up to 0.1 eV per atom above the lowest, with another gap and another ranking of the magnetic orders.", "The ground state's moments on uranium are the spins alone, without the orbital moments that spin–orbit coupling brings. The real moments on uranium, and their order, may be quite different, or they may vanish.", "r²SCAN puts the filled 5f levels of uranium too high and the empty ones too low, so the real gap may be much wider than r²SCAN's, as it was by 1.5 to 2 eV in our tests of three dioxides.", "With spin–orbit coupling a gap in r²SCAN+rVV10 is usually too narrow, so it needn't be nearer the real one than the gap without.", "r²SCAN+rVV10 can choose the wrong magnetic order, or give one to a crystal that really has none."], "caution": "The crystal's structure or ground state is in some doubt; see the notes after the results.", "values": {"filled_shells": {"In 5s": {"electrons_per_atom": 1.1, "centre_eV": -5.26, "lower_mark_eV": -9.8, "upper_mark_eV": -1.9}, "In 5p": {"electrons_per_atom": 1.6, "centre_eV": null, "lower_mark_eV": null, "upper_mark_eV": -1.0}, "U 6d": {"electrons_per_atom": 2.3, "centre_eV": null, "lower_mark_eV": null, "upper_mark_eV": -1.4}, "U 5f": {"electrons_per_atom": 2.9, "centre_eV": -0.48, "lower_mark_eV": -1.7, "upper_mark_eV": 0.0}, "I 5p": {"electrons_per_atom": 5.2, "centre_eV": -1.76, "lower_mark_eV": -3.2, "upper_mark_eV": -0.6}}, "shares_within_0.3_eV_of_the_valence_band_top_percent": {"U 5f": 57, "I 5p": 37, "In 5p": 2, "In 5s": 2, "U 6d": 1, "the rest": 1}, "shares_within_0.3_eV_of_the_conduction_band_bottom_percent": {"U 5f": 82, "I 5p": 16, "the rest": 1}, "shares_of_the_highest_filled_state_percent": {"U 5f": 79, "I 5p": 20}, "shares_of_the_lowest_empty_state_percent": {"U 5f": 75, "I 5p": 23, "the rest": 2}}, "structure": {"cell": {"a": 14.055, "b": 9.064, "c": 9.829, "beta": 124.53}, "sites": [["In", "4i", 0.0913, 0, 0.6636], ["U", "2a", 0, 0, 0], ["I", "4i", 0.2386, 0, 0.2854], ["I", "4i", 0.3136, 0, 0.765], ["I", "8j", 0.0651, 0.2347, 0.8346]], "relaxed_in": "r²SCAN+rVV10", "starting_structure": "a calculated one from the Alexandria database"}, "ground_state": {"method": "r²SCAN+rVV10", "program": "our DFT code", "energy_above_hull_meV_per_atom": 86, "magnetic_order": "antiferromagnetic", "kind_of_order_is_decided_in_this_method": false}, "notes_on_the_results": {"notes": ["Part of In 5p lies far down, among the s bands, which pull its lower mark down to −12.0 eV, and can pull its centre too, which comes out at −3.94 eV, so neither is given as a value.", "Part of U 6d lies far down, among the s bands, which pull its lower mark down to −12.0 eV, and can pull its centre too, which comes out at −3.52 eV, so neither is given as a value.", "The remaining notes are on the crystal's structure and ground state.", "The crystal's relaxation moved far from the starting structure.", "The magnetic order is undecided, since the lowest states are too close to rank with confidence.", "The ground state's band edges weren't searched for again with spin–orbit coupling, so its gap with that may be too wide."]}, "run_times": {"this_property": ["Our DFT code, r²SCAN+rVV10 single point with density of states (22 atoms, 3×3×3 k-mesh, 180-point k-mesh for the density of states, spin-polarised): 11 min on 16 vCPUs (Intel Xeon)."]}}